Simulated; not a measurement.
{"formula": "CuAu2F8", "space_group": "P-1", "property": "Mössbauer parameters", "of": {"nucleus": "197Au"}, "method": {"name": "r²SCAN+rVV10", "program": "dft", "known_error": "Those of linear gold(I) were 11 to 38% too small, and those of square-planar gold(III) up to 1.9 mm/s off, most of all where the measured one is near zero. These runs use the DFT code's usual PAW data, as the ground state did."}, "notes": ["The hyperfine field rests on the calculated magnetic order, leaves out its orbital and dipolar parts, which can be as large, and isn't given as a value. It has hardly been tested at this nucleus, and may be several times off.", "Spin–orbit coupling is left out, which can move the gradients at and beside Au. In our tests it moved some heavy elements' by next to nothing, and Bi's in Bi₂Se₃ by over half.", "The gradients are those of the magnetic state, whose order, uneven filling of the orbitals or slight distortion can give a site a gradient or an asymmetry that the structure's symmetry forbids.", "The remaining notes are on the crystal's structure and ground state.", "In our tests on five chlorides and bromides, the gap in r²SCAN with a U was up to 1.5 eV too narrow. We have tested no fluoride, whose gap may be several eV too narrow.", "With spin–orbit coupling a gap in r²SCAN+U+rVV10 is usually too narrow, so it needn't be nearer the real one than the gap without.", "r²SCAN+U+rVV10 can choose the wrong magnetic order, or give one to a crystal that really has none.", "Where Cu is beyond divalent, the gap and the moments can be false: r²SCAN with a U gave both to LaCuO₃, whose films are paramagnetic metals (Wang et al., arXiv:2504.07369, 2025)."], "caution": "The crystal's structure or ground state is in some doubt; see the notes after the results.", "structure": {"cell": {"a": 5.398, "b": 5.151, "c": 5.576, "alpha": 83.22, "beta": 71.2, "gamma": 82.31}, "sites": [["Cu", "1a", 0, 0, 0], ["Au", "2i", 0.3496, 0.2543, 0.3263], ["F", "2i", 0.0589, 0.247, 0.6382], ["F", "2i", 0.11, 0.2736, 0.1213], ["F", "2i", 0.3473, 0.7729, 0.9804], ["F", "2i", 0.4138, 0.7527, 0.4817]], "relaxed_in": "r²SCAN+U+rVV10 (U = 3 eV on Cu)", "starting_structure": "a calculated one from the Alexandria database"}, "values": {"sites": {"Au": {"isomer_shift_mm_per_s": null, "quadrupole_splitting_mm_per_s": -3.14, "Vzz_1e21_V_per_m2": -29.6, "asymmetry": 0.1, "Vzz_axis": "at 89° to its shortest bond (to F)", "contact_hyperfine_field_T": null}}}, "ground_state": {"method": "r²SCAN+U+rVV10", "program": "dft", "energy_above_hull_meV_per_atom": 15, "magnetic_order": "antiferromagnetic"}, "notes_on_the_results": {"notes": ["The parameters are for atoms at rest. Velocities are for the γ ray of 77.3 keV. They are calculated without the U, on the structure and in the magnetic order that r²SCAN+U+rVV10 gave. The splitting has the sign of eQVzz, for the ground level's tabulated quadrupole moment Q of +547 mb (Stone, IAEA, INDC(NDS)-0833, 2021).", "At Au the isomer shift comes out as −1.22 mm/s.", "At Au the calculation gives a contact hyperfine field of size 2.2 T.", "By Löwdin's projections in the DFT code, Au's d orbitals hold 8.82 electrons, and dxy + dx²−y² − (dxz + dyz)/2 − dz² is −0.92, with z along the axis of Vzz. These counts move charge from anions to cations, so they compare only between sites with like neighbours, and to about 0.03 electron. A positive imbalance makes Vzz more positive, but uneven p orbitals, which aren't counted, often outweigh it.", "The isomer shift is against a source in Pt, from the density at the nucleus by a straight line that is fitted to the measured shifts of 12 sites. It misses those by nearly a fifth of their range, so the shift isn't given as a value.", "The remaining notes are on the crystal's structure and ground state.", "The crystal lies 15 meV per atom above another structure of this formula, one built by analogy with a form of AgAu₂F₈, in space group P2_1/c.", "The electrons with a U may settle in several states, and this is the lowest that a search found in this cell."]}, "run_times": {"this_property": ["r²SCAN+rVV10 single point with electric field gradients (22 atoms, 168 k-points, spin-polarised): 62 s on 16 vCPUs (Intel Xeon).", "r²SCAN+rVV10 single point, 3 runs (22 atoms, spin-polarised): from 36 s (45 k-points) to 89 s (168 k-points) on 16 vCPUs (AMD EPYC), summing to 3.5 min.", "Together these used 73 vCPU-minutes."]}}